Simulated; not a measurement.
{"formula": "CsCO", "space_group": "I4/mmm", "property": "band gap", "method": {"name": "HSE06, without phonons or spin–orbit coupling, but for the values that name the coupling", "program": "dft", "known_error": "In our tests on 150 semiconductors to which it gave 1 to 4 eV, HSE06 missed the measured gap by 0.3 eV on average, and was up to about 1 eV too narrow in ionic ones."}, "notes": ["HSE06's band edges were sought on its k-mesh, at points where the ground state's bands lie at or near their edges, and where its own levels pointed to a narrower gap. So a place that symmetry doesn't fix is usually taken from those bands, and is only rough.", "Coordinates of k are in the reciprocal axes of the conventional cell."], "structure": {"cell": {"a": 4.371, "c": 13.509}, "sites": [["Cs", "4e", 0, 0, 0.1383], ["C", "4e", 0, 0, 0.4543], ["O", "4e", 0, 0, 0.3586]], "relaxed_in": "r²SCAN", "starting_structure": "a calculated one from the Materials Cloud three-dimensional crystals database, as copied in the data set Massive Atomic Diversity"}, "values": {"band_gap_eV": 3.66, "gap_type": "indirect, but nearly direct", "valence_top_at": "near k = (0.33, 0, 0)", "conduction_bottom_at": "Γ", "least_direct_gap_eV": 3.68, "least_direct_gap_at": "Γ", "band_gap_with_spin_orbit_eV": 3.66}, "ground_state": {"method": "r²SCAN", "program": "dft", "energy_above_hull_meV_per_atom": 338, "band_gap_eV": 2.98, "magnetic_order": "none"}, "notes_on_the_results": {"notes": ["Spin–orbit coupling doesn't change the gap in r²SCAN on this structure, and so is taken not to change HSE06's."]}, "run_times": {"this_property": ["HSE06 single point with band energies (6 atoms, 64 k-points, bands at 2 k-points): 9 s on 16 vCPUs (AMD EPYC).", "r²SCAN+SOC single point with band energies (6 atoms, 64 k-points, with a search for the band edges over many further k-points): 8 s on 16 vCPUs (AMD EPYC).", "Together these used 4.5 vCPU-minutes.", "Of these, the runs added for a study of the band edges with spin–orbit coupling (methods run: r²SCAN+SOC) used 2.1 vCPU-minutes.", "A calculation may also rest on runs that weren't added for it."]}}